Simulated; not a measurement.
{"formula": "Au3SnBi", "space_group": "P2_1/c", "property": "Mössbauer parameters", "of": {"nucleus": "197Au"}, "method": {"name": "r²SCAN", "program": "dft", "known_error": "Those of linear gold(I) were 11 to 38% too small, and those of square-planar gold(III) up to 1.9 mm/s off, most of all where the measured one is near zero."}, "notes": ["Spin–orbit coupling is left out, which can move the gradients at and beside Au, Sn and Bi. In our tests it moved some heavy elements' by next to nothing, and Bi's in Bi₂Se₃ by over half.", "Where the asymmetry is near 1, the signs and Vzz's axis say little.", "The line was fitted to shifts from −1.47 to +2.45 mm/s, so one outside that range may be further off."], "structure": {"cell": {"a": 9.572, "b": 6.529, "c": 7.725, "beta": 107.84}, "sites": [["Au", "4e", 0.1062, 0.1673, 0.0508], ["Au", "4e", 0.2316, 0.0053, 0.4048], ["Au", "4e", 0.3413, 0.6252, 0.6156], ["Sn", "4e", 0.4641, 0.2549, 0.5643], ["Bi", "4e", 0.1158, 0.5934, 0.221]], "relaxed_in": "r²SCAN", "starting_structure": "a calculated one from the Alexandria database"}, "values": {"sites": {"Au1": {"isomer_shift_mm_per_s": null, "quadrupole_splitting_mm_per_s": -1.12, "Vzz_1e21_V_per_m2": -10.2, "asymmetry": 0.5, "Vzz_axis": "at 37° to its shortest bond (to Au)"}, "Au2": {"isomer_shift_mm_per_s": null, "quadrupole_splitting_mm_per_s": -0.76, "Vzz_1e21_V_per_m2": -6.48, "asymmetry": 0.83, "Vzz_axis": "at 72° to its shortest bond (to Sn)"}, "Au3": {"isomer_shift_mm_per_s": null, "quadrupole_splitting_mm_per_s": -0.92, "Vzz_1e21_V_per_m2": -8.57, "asymmetry": 0.26, "Vzz_axis": "at 79° to its shortest bond (to Sn)"}}}, "ground_state": {"method": "r²SCAN", "program": "dft", "energy_above_hull_meV_per_atom": 58, "magnetic_order": "none"}, "notes_on_the_results": {"notes": ["The parameters are for atoms at rest. Velocities are for the γ ray of 77.3 keV. The splitting has the sign of eQVzz, for the ground level's tabulated quadrupole moment Q of +547 mb (Stone, IAEA, INDC(NDS)-0833, 2021). A site's number counts its element's sites in the structure's order.", "At Au1 the isomer shift comes out as +1.54 mm/s.", "At Au2 the isomer shift comes out as +1.84 mm/s.", "At Au3 the isomer shift comes out as +3.21 mm/s.", "By Löwdin's projections in the DFT code, Au1's d orbitals hold 9.73 electrons, and dxy + dx²−y² − (dxz + dyz)/2 − dz² is +0.02, with z along the axis of Vzz; Au2's d orbitals hold 9.71 electrons, and dxy + dx²−y² − (dxz + dyz)/2 − dz² is +0.01, with z along the axis of Vzz; Au3's d orbitals hold 9.64 electrons, and dxy + dx²−y² − (dxz + dyz)/2 − dz² is +0.01, with z along the axis of Vzz. These counts move charge from anions to cations, so they compare only between sites with like neighbours, and to about 0.03 electron. A positive imbalance makes Vzz more positive, but uneven p orbitals, which aren't counted, often outweigh it.", "The isomer shift is against a source in Pt, from the density at the nucleus by a straight line that is fitted to the measured shifts of 12 sites. It misses those by nearly a fifth of their range, so the shift isn't given as a value."]}, "run_times": {"this_property": ["r²SCAN single point with electric field gradients (20 atoms, 420 k-points): 66 s on 16 vCPUs (Intel Xeon).", "r²SCAN single point with electric field gradients on a coarser k-mesh as a check (20 atoms, 200 k-points): 60 s on 16 vCPUs (Intel Xeon).", "r²SCAN single point (20 atoms, 200 k-points): 84 s on 16 vCPUs (Intel Xeon).", "Together these used 56 vCPU-minutes."]}}